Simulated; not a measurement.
{"formula": "CrIrPd2", "space_group": "P4/mmm", "property": "magnetic ground state among collinear orders", "method": {"name": "r²SCAN", "program": "dft", "known_error": "On metals of V to Ni other than oxides and halides in our tests, it told rightly whether a magnet has a net moment or is an antiferromagnet in 82 of 96, made strong magnets' net moments 14% too large on average, and gave moments to 13 of 22 that have no magnetic order. Its competing phases and elements may have used any of our builds. Put on one zero, their energies agreed within 0.13 meV per atom in nine of ten, but about one magnetic run in fifty ended in another state."}, "notes": ["The moments are spins alone, and a site's is that within a sphere whose radius is about 0.4 of its atom's shortest bond.", "The values with spin–orbit coupling rest on a further run, with no atom moved and the spins started along c. All the others leave it out.", "r²SCAN puts the magnetic metals Cr, Fe and Co too low in energy beside many of their compounds, so one that has been made can seem unstable, most of all where that element is among its competing phases.", "Plain r²SCAN's moments in the antiferromagnetic metals that we tested were about right where the measured ones are large, but 1 to 2 μB too high where those are about 2 μB or less. Plain r²SCAN also gives moments, small or large, to many metals that have no magnetic order."], "caution": "Some of these results are doubtful; see the notes after them.", "structure": {"cell": {"a": 3.848, "c": 3.887}, "sites": [["Cr", "1a", 0, 0, 0], ["Ir", "1c", 0.5, 0.5, 0], ["Pd", "2e", 0, 0.5, 0.5]], "relaxed_in": "r²SCAN", "starting_structure": "a guess, made by putting other elements into a known structure and scaling its cell"}, "values": {"magnetic_order": "antiferromagnetic", "kind_of_order_is_decided_in_this_method": true, "net_moment_μB_per_formula_unit": 0.0, "site_moments_μB": {"Cr": [3.17, -3.17]}, "with_spin_orbit": {"sizes_of_spin_moments_μB": {"Cr": 3.18}}, "without_it_on_the_same_k_points": {"sizes_of_spin_moments_μB": {"Cr": 3.18}}, "list_of_orders": [{"order": "the ground state's order (spins opposed in all of the Cr–Cr pairs at 3.84 Å and all at 3.88 Å)", "energy_meV_per_magnetic_atom": -48}, {"order": "parallel spins", "energy_meV_per_magnetic_atom": 0}, {"order": "spins opposed in none of the Cr–Cr pairs at 3.84 Å and all at 3.88 Å", "energy_meV_per_magnetic_atom": 69}, {"order": "spins opposed in all of the Cr–Cr pairs at 3.84 Å and none at 3.88 Å", "energy_meV_per_magnetic_atom": 79}]}, "ground_state": {"method": "r²SCAN", "program": "dft", "energy_above_hull_meV_per_atom": 152}, "notes_on_the_results": {"notes": ["By their coarse meshes of k-points, the list's energies can be several meV off.", "Spins are opposed in all of the Cr–Cr pairs at 3.85 Å and in all at 3.89 Å. The spins form alternating (111) layers, 2.2 Å apart.", "This is the lowest state found from seven collinear starts. The list's distances and energies, per Cr, are from rougher runs with fewer k-points, on the structure relaxed from parallel spins. With the two compared states relaxed and with the full k-points, this state lies 49 meV per Cr below parallel spins. The list leaves out further states, from +122 up."]}}